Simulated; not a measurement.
{"formula": "Ba2SrUO6", "space_group": "R-3", "property": "refractive index and optical absorption", "method": {"name": "r²SCAN with spin–orbit coupling, by independent particles, with the shift that would give HSE06's gap without the coupling, and without excitons, local fields or phonons", "program": "dft", "known_error": "In our tests it missed 15 measured gaps of compounds of Tl, Pb or Bi by 0.4 eV on average, mostly too low, and eight refractive indices were 4% too high."}, "notes": ["Each transition is smeared by 0.1 eV, which limits how well an onset is placed.", "The remaining notes are on the crystal's structure and ground state.", "A real form can lie above another if it is made at high pressure or temperature. DFT can also misrank two forms, as r²SCAN puts rutile above anatase, and hcp Co above bcc.", "Where empty 5f levels set the gap, that in r²SCAN can be far narrower than a hybrid functional's, and we haven't tested it against measurement.", "With spin–orbit coupling a gap in r²SCAN is usually too narrow, so it needn't be nearer the real one than the gap without."], "caution": "Some of these results are doubtful; see the notes after them.", "structure": {"cell": {"a": 6.331, "c": 15.067}, "sites": [["Ba", "6c", 0, 0, 0.2539], ["Sr", "3a", 0, 0, 0], ["U", "3b", 0, 0, 0.5], ["O", "18f", 0.0352, 0.4366, 0.246]], "relaxed_in": "r²SCAN", "starting_structure": "a calculated one from the Materials Project"}, "values": {"refractive_index_at_long_wavelengths": 1.92, "electronic_permittivity": 3.69, "refractive_index_at_589_nm": 1.96, "refractive_index_at_589_nm_by_polarisation": {"across c": 1.97, "along c": 1.94}, "birefringence_at_long_wavelengths": 0.024, "birefringence_at_589_nm": 0.026, "abbe_number": 37, "onset_of_direct_absorption_at_1_per_μm_eV": 4.51, "onset_above_band_gap_eV": 0.61, "onset_of_direct_absorption_at_10_per_μm_eV": 5.53, "direct_absorption_at_589_nm_per_μm": 0, "efficiency_of_an_ideal_solar_cell_0.5_μm_thick_by_direct_absorption_percent": 0.0}, "ground_state": {"method": "r²SCAN", "program": "dft", "energy_above_hull_meV_per_atom": 7, "magnetic_order": "none"}, "notes_on_the_results": {"notes": ["Every transition is moved up by 1.68 eV, which without the coupling would make the least direct gap 4.22 eV, as in HSE06. The coupling narrows r²SCAN's least direct gap by 0.30 eV, to 2.23 eV, which the shift makes 3.92 eV. It narrows r²SCAN's band gap by 0.32 eV, and the same change turns the 4.21 eV in HSE06 into 3.90 eV.", "Direct absorption that is under 1 per μm, but can still matter in a thick piece, begins at the least direct gap of 3.92 eV.", "Some polarisation reaches 1 per μm at 4.17 eV, but from 4.25 to 4.51 eV none does, and only at 4.51 eV do they all. By axis, it is first reached at 4.17 eV across c and 4.51 eV along c. In between, the strongest absorption falls back to 0.28 per μm, at 4.41 eV.", "Up to 11 eV, the mean ε₂, smoothed, has peaks of 3.2 at 5.8 eV, 2.5 at 7.0 eV, 5.3 at 8.0 eV and 6.5 at 9.4 eV.", "Without the coupling, by the same functional and shift, absorption would reach 1 per μm at 4.80 eV, which is 0.59 eV above its band gap of 4.21 eV; the spread between polarisations would be 0.16 eV; the index at 589 nm would be 1.96; the Abbe number would be 36.5; a film's efficiency would be 0.0%.", "With an empty 5f shell, the real absorption can begin far under HSE06's gap. UO₃'s begins about 1 eV under it (Wei et al., Chem. Sci. 16, 6744, 2025), and uranyl salts absorb from 2.5 eV (Skrodzki et al., Sci. Rep. 8, 11629, 2018), though our HSE06 gives UO₂F₂ a gap of 5.0 eV. r²SCAN misplaces the f levels of uranium, so the transitions from or to them are unreliable.", "A weaker band lies below the main absorption, and the onset at 1 per μm may be either's.", "The remaining notes are on the crystal's structure and ground state.", "The crystal lies 7 meV per atom above another structure of this formula, one from the Materials Project in space group P2_1/c."]}, "run_times": {"this_property": ["r²SCAN single point (10 atoms, 4×4×4 k-mesh): 6 s on 4 vCPUs (AMD EPYC).", "HSE06 single point with band energies (10 atoms, 4×4×4 k-mesh, bands at 1 k-point): 19 s on 16 vCPUs (AMD EPYC).", "r²SCAN+SOC single point with band energies (10 atoms, 4×4×4 k-mesh, with a search for the band edges over many further k-points): 87 s on 16 vCPUs (AMD EPYC).", "r²SCAN+SOC single point with independent-particle optics (10 atoms, 4×4×4 k-mesh, 16×16×16 k-mesh for the optics, 126 empty bands): 18 min on 32 vCPUs (AMD EPYC).", "r²SCAN single point with independent-particle optics (10 atoms, 4×4×4 k-mesh, 16×16×16 k-mesh for the optics, 63 empty bands): 2.1 min on 16 vCPUs (AMD EPYC).", "r²SCAN single point with independent-particle optics (10 atoms, 98 k-points, 63 empty bands): 3.5 min on 4 vCPUs (Intel Xeon 6975P-C).", "Together these used 11 vCPU-hours."]}}